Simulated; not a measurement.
{"reaction": "[TiO(H₂O)₅]²⁺ + C₆H₅NO₂ ⇌ [TiO(C₆H₅NO₂)(H₂O)₄]²⁺ + H₂O", "what": "Exchange of hydroxide, oxide or water for C₆H₅NO₂, to give Ti(IV) with 1 × picolinate, at a net charge of +2", "ligand": {"name": "picolinate", "as_a_neutral_molecule": "C₆H₅NO₂", "SMILES_without_its_movable_protons,_and_with_its_donors_numbered": "[n:1]1ccccc1C([O-:2])=[O:3]"}, "about": "An equilibrium in water at 25 °C and infinite dilution, of the sort that decides what wet etches, cleans and polishes dissolve and keep in solution. A complex here has one central atom, and is given in its lowest form found, with whatever number of bound waters that has. Ions and ligands are crossed to fill series, so many of these species would really precipitate, polymerise or react further, or form too slowly to be seen, and none of that is considered.", "series": ["Exchange of hydroxide, oxide or water for C₆H₅NO₂, to give M(IV) with 1 × picolinate, at a net charge of +2", "Exchange of hydroxide, oxide or water for L, with a charge of 0, to give Ti(IV) with 1 × L, at a net charge of +2", "Exchange of hydroxide, oxide or water for C₆H₅NO₂, to give Ti(IV) with n × picolinate, at a net charge of +2", "Exchange of hydroxide, oxide or water for C₆H₅NO₂, to give Ti(IV) with 1 × picolinate, at a net charge of q"], "method": {"solvent": "There are two models of the water, both inside a continuum. The fuller one gives each solute 12 explicit outer waters, beyond any that are bound to its centre. The other has no outer waters. The continuum has no hydrogen bonds, and hydrates small or highly charged ions too weakly, so without outer waters a reaction that neutralises charge is often too favourable by many powers of ten.", "structures": "The learned potential OrbMol-v2, with a cheap continuum and corrections from DFT, searched the number of bound waters, the donors, the protons' places, the shape and the conformation. The lowest forms were then relaxed in B3LYP-D4 by PySCF, in C-PCM water with SMD's radii, with def2-SVP on H to F, def2-TZVP on heavier atoms (less the main groups' f functions), and diffuse functions on N, chalcogens and halogens. They were ranked by their free energy in ωB97M-V, the main method, less 8 kJ/mol for each bound water, which is our estimate of its gain from outer waters. The lowest was given outer waters, as were any close second and any likely form with one or two more bound waters, which may last only among outer ones. The lowest of those was then taken, by that method and the potential's vibrations, or by DFT's own where those were in doubt. It's used in every method. The model with no outer waters uses the form from which that cluster was begun, which needn't be its own lowest. Except under its clusters, a species is described below as it is with no outer waters.", "outer_waters": "The learned potential searched about 250 arrangements of the outer waters on that form, and B3LYP-D4 relaxed the whole of the likeliest cluster in which the solute keeps its protons and ligands. Its vibrations are from one-sided differences of DFT's forces, less the potential's estimate of their anharmonic error. A solute X has the chemical potential of X(H₂O)₁₂, less that of (H₂O)₁₂ at a twelfth of the liquid's concentration. One minimum so stands for the liquid's many arrangements. Bound waters may come off as it relaxes, which leaves more than 12 outer ones, and those further ones are subtracted at water's own chemical potential. The solute's conformation isn't searched again among the waters, so it may keep an inner hydrogen bond that they would really open. A free ligand, or an ion with only water's ligands, usually has the mean of two or three independent searches. Any CCSD(T) value with outer waters is ωB97M-V's, plus what CCSD(T) changes in the reaction without them, in which each proton is for this counted as H₃O⁺ less H₂O. There is none if a species has another form among the waters.", "free_energies": "All methods share the terms for nuclear motion: a rigid rotor with B3LYP-D4's unscaled harmonic vibrations, from differences of its forces, with Grimme's free-rotor entropy for modes under about 100 cm⁻¹. Small imaginary wavenumbers, which waters' nearly free turns often give, count as real. The terms include the spin's multiplicity and the symmetry number, which for a complex and its clusters is that of its donors on the nearest ideal polyhedron, halved if it's chiral and its ligand isn't. A linear complex has the whole molecule's, if that is larger. Other forms, conformers and orbital degeneracy aren't counted. Solutes are at 1 mol/L, and water is the pure liquid.", "stand_ins": "So it searched again, with a closed-shell element standing in for the centre, for the outer waters of [TiO(H₂O)₅]²⁺, and for the outer waters of [TiO(C₆H₅NO₂)(H₂O)₄]²⁺. DFT relaxed both results with the real element, and the second was taken if it was clearly lower or a new form.", "energies": "Final energies are single points by PySCF, in the def2-TZVPD basis with density fitting, in SMD's continuum of water at 25 °C, with SMD18's radii for Br and I and at least 2 Å for each metal. Elements past Kr have def2's scalar-relativistic core potentials, and there is no other relativity, no spin–orbit coupling and no counterpoise correction. The second continuum is C-PCM, with 1.2 times the van der Waals radii (1.32 Å for H, and at least 2.4 Å for metals) and no surface tensions. The values in a vacuum are on the same structures. There most ions with two or more negative charges don't bind their last electrons, which only the basis holds in.", "water": "With outer waters, a water molecule's chemical potential is the step from (H₂O)₁₂ to (H₂O)₁₃, by the means of about 16 searches of each. Without them, it's that of one molecule in the continuum, at 55.34 mol/L.", "properties": "Charges, spins and Wiberg's bond orders are of ωB97M-V's orbitals in SMD, in intrinsic atomic orbitals that are built on the free atoms' Hartree–Fock orbitals. The frontier levels are that calculation's too, where the lowest empty one is often a diffuse state, and the dipole is about the centre of mass.", "tests": "Of 464 species that were searched again with twice the starts, 13 came out over 14 kJ/mol lower with outer waters, which is 2.5 powers of ten in a constant, and 13 as much higher. The largest fall was 25 kJ/mol. Of 925 searches of outer waters on ions that had several, 1 ended over 25 kJ/mol above their middle one, or the lower of two. Such a stray is left out, but wouldn't be noticed in a complex with a ligand, which nearly always has only one. In 189 reactions with no outer waters, ωB97M-V/def2-QZVPPD was 2.9 kJ/mol from the main method on average (4.2% of their free energies' mean size). In 189 reactions with no outer waters, ωB97M-V by Psi4 was 0.9 kJ/mol from the main method on average (1.3% of their free energies' mean size).", "runs": "The runs below include those on rival forms, whose warnings needn't apply to the forms that are used."}, "results": [{"model": "with 12 outer waters", "equation": "[TiO(H₂O)₅]²⁺ + C₆H₅NO₂ ⇌ [TiO(C₆H₅NO₂)(H₂O)₄]²⁺ + H₂O", "known_error": "We found too few measured constants of this sort to check it. As a rough guide, this is the check of our binding constants. Against 553 binding constants that were measured, or follow from measured constants, ωB97M-V's values with 12 outer waters were 2.5 powers of ten off on average (50% of their mean size), with a mean error of +1.8.", "scatter": "Independent searches of one solute's outer waters scatter by about 6 kJ/mol, which here is a standard deviation of about 1.4 in the value.", "log₁₀ K of exchange": {"ωB97M-V": 2.0, "PBE0-D3(BJ)": 1.5, "r²SCAN-D4": 2.4}, "agreement": "The 3 methods agree in sign, and span 0.9, or 45% of ωB97M-V's value. They share the structures and the model of the water, whose errors aren't in that spread."}, {"model": "with no outer waters", "equation": "[TiO(H₂O)₅]²⁺ + C₆H₅NO₂ ⇌ [TiO(C₆H₅NO₂)(H₂O)₄]²⁺ + H₂O", "known_error": "We found too few measured constants of this sort to check it. As a rough guide, this is the check of our binding constants. Against 553 binding constants that were measured, or follow from measured constants, ωB97M-V's values with no outer waters were 9.3 powers of ten off on average (185% of their mean size), with a mean error of +9.3.", "log₁₀ K of exchange": {"ωB97M-V": 3.9, "PBE0-D3(BJ)": 4.7, "r²SCAN-D4": 4.9, "LC-ωPBE-D3(BJ)": 4.1}, "agreement": "The 4 methods agree in sign, and span 1.0, or 26% of ωB97M-V's value. They share the structures and the model of the water, whose errors aren't in that spread.", "in_another_continuum": {"ωB97M-V in C-PCM": 7.7}}], "free_energy's_parts_kJ_per_mol": {"ωB97M-V energy in a vacuum": -293.8, "ωB97M-V SMD solvation": 247.8, "B3LYP-D4 nuclear motion, with spin and symmetry": 23.7, "total with no outer waters": -22.3, "ωB97M-V change to the model with outer waters": 11.1, "total with 12 outer waters": -11.2}, "second_search": {"about": "The species were searched again, with twice the starts and other random numbers, and their outer waters once more. The record's other values are the first search's.", "equation": "[TiO(H₂O)₅]²⁺ + C₆H₅NO₂ ⇌ [TiO(C₆H₅NO₂)(H₂O)₄]²⁺ + H₂O", "ωB97M-V's log₁₀ K of exchange": {"with 12 outer waters": 0.0, "with no outer waters": 4.3}, "ωB97M-V_free_energy_above_the_first_search's_form_with_no_outer_waters_kJ_per_mol": {"[TiO(H₂O)₅]²⁺": -0.3, "C₆H₅NO₂": -0.3, "[TiO(C₆H₅NO₂)(H₂O)₄]²⁺": -2.9}}, "species": [{"species": "[TiO(H₂O)₅]²⁺", "spin": "singlet", "coordination_number": 6, "shape": "octahedral", "opposite_each_other": ["H₂O and H₂O", "H₂O and H₂O", "H₂O and O"], "bonds_to_the_centre": [{"donor": "O", "B3LYP-D4_lengths_Å": [1.616], "ωB97M-V_bond_orders": [2.12]}, {"donor": "H₂O", "B3LYP-D4_lengths_Å": [2.069, 2.074, 2.078, 2.078, 2.309], "ωB97M-V_bond_orders": [0.4, 0.4, 0.39, 0.39, 0.18]}], "ωB97M-V_charges_e": {"Ti": 1.46, "H₂O, on average": 0.22, "O": -0.54}, "most_positive_proton": {"on": "O", "ωB97M-V_charge_e": 0.457, "B3LYP-D4_bond_length_Å": 0.972}, "ωB97M-V_levels_eV": {"highest filled": -12.238, "lowest empty": -0.121}, "ωB97M-V_dipole_D": 10.23, "ωB97M-V_SMD_solvation_energy_kJ_per_mol": -983.9, "B3LYP-D4_zero_point_energy_kJ_per_mol": 331.2, "symmetry_number": 4, "searched": {"relaxations by the learned potential": 264, "constitutions ranked by DFT": 16, "forms that DFT began to relax": 6}, "other_forms": [{"form": "[Ti(OH)₂(H₂O)₄]²⁺", "spin": "singlet", "shape": "octahedral", "donors": {"H₂O": 4, "OH": 2}, "free_energy_above_it_with_no_outer_waters_kJ_per_mol": {"ωB97M-V": 10.5, "PBE0-D3(BJ)": 5.5, "r²SCAN-D4": -2.2, "LC-ωPBE-D3(BJ)": 15.5}}, {"form": "[TiO(H₂O)₆]²⁺", "spin": "singlet", "shape": "pentagonal bipyramidal", "donors": {"O": 1, "H₂O": 6}, "free_energy_above_it_with_no_outer_waters_kJ_per_mol": {"ωB97M-V": 32.3, "PBE0-D3(BJ)": 35.7, "r²SCAN-D4": 27.1, "LC-ωPBE-D3(BJ)": 39.4}}], "forms_compared_with_outer_waters": {"about": "Each is from its own search, and as DFT left it. Their free energies are by ωB97M-V and the learned potential's vibrations, and are unsure by about 10 kJ/mol. ", "forms": [{"form": "[TiO(H₂O)₅]²⁺", "spin": "singlet", "shape": "octahedral", "donors": {"H₂O": 5, "O": 1}, "free_energy_kJ_per_mol": 0}, {"form": "[Ti(OH)₂(H₂O)₄]²⁺", "spin": "singlet", "shape": "octahedral", "donors": {"H₂O": 4, "OH": 2}, "free_energy_kJ_per_mol": 2}, {"form": "[TiO(H₂O)₆]²⁺", "spin": "singlet", "shape": "pentagonal bipyramidal", "donors": {"H₂O": 6, "O": 1}, "free_energy_kJ_per_mol": 41}]}, "its_clusters_with_outer_waters": [{"hydrogen_bonds_given_to_the_outer_waters": 9, "hydrogen_bonds_taken_from_them": 2, "ωB97M-V_charge_on_them_e": 0.73, "B3LYP-D4_bonds_to_the_centre_Å": {"O": [1.625], "H₂O": [2.032, 2.038, 2.077, 2.08, 2.508]}, "ωB97M-V_chemical_potential_less_that_with_no_outer_waters_kJ_per_mol": -43.9}, {"hydrogen_bonds_given_to_the_outer_waters": 10, "hydrogen_bonds_taken_from_them": 2, "ωB97M-V_charge_on_them_e": 0.79, "B3LYP-D4_bonds_to_the_centre_Å": {"O": [1.629], "H₂O": [2.034, 2.04, 2.065, 2.065, 2.54]}, "ωB97M-V_chemical_potential_less_that_with_no_outer_waters_kJ_per_mol": -38.7}]}, {"species": "C₆H₅NO₂", "spin": "singlet", "the_ligands'_movable_protons_are_on": {"ring N": 1}, "most_positive_proton": {"on": "N", "ωB97M-V_charge_e": 0.381, "B3LYP-D4_bond_length_Å": 1.028}, "ωB97M-V_most_negative_donor's_charge_e": -0.73, "ωB97M-V_levels_eV": {"highest filled": -10.221, "lowest empty": -0.222}, "ωB97M-V_dipole_D": 16.2, "ωB97M-V_SMD_solvation_energy_kJ_per_mol": -129.1, "B3LYP-D4_zero_point_energy_kJ_per_mol": 273.9, "symmetry_number": 1, "searched": {"relaxations by the learned potential": 352, "constitutions ranked by DFT": 4, "forms that DFT began to relax": 4}, "its_clusters_with_outer_waters": [{"hydrogen_bonds_given_to_the_outer_waters": 1, "hydrogen_bonds_taken_from_them": 3, "ωB97M-V_charge_on_them_e": -0.12, "ωB97M-V_chemical_potential_less_that_with_no_outer_waters_kJ_per_mol": 2.3}, {"hydrogen_bonds_given_to_the_outer_waters": 1, "hydrogen_bonds_taken_from_them": 4, "ωB97M-V_charge_on_them_e": -0.17, "ωB97M-V_chemical_potential_less_that_with_no_outer_waters_kJ_per_mol": 5.0}, {"hydrogen_bonds_given_to_the_outer_waters": 1, "hydrogen_bonds_taken_from_them": 3, "ωB97M-V_charge_on_them_e": -0.11, "ωB97M-V_chemical_potential_less_that_with_no_outer_waters_kJ_per_mol": -0.5}]}, {"species": "[TiO(C₆H₅NO₂)(H₂O)₄]²⁺", "spin": "singlet", "coordination_number": 6, "shape": "distorted octahedral", "opposite_each_other": ["H₂O and H₂O", "H₂O and O", "H₂O and carboxyl O of C₆H₅NO₂"], "bonds_to_the_centre": [{"donor": "carboxyl O of C₆H₅NO₂", "B3LYP-D4_lengths_Å": [1.992], "ωB97M-V_bond_orders": [0.5]}, {"donor": "O", "B3LYP-D4_lengths_Å": [1.621], "ωB97M-V_bond_orders": [2.07]}, {"donor": "H₂O", "B3LYP-D4_lengths_Å": [2.074, 2.082, 2.111, 2.448], "ωB97M-V_bond_orders": [0.4, 0.38, 0.36, 0.14]}], "ωB97M-V_charges_e": {"Ti": 1.45, "C₆H₅NO₂": 0.41, "O": -0.57, "H₂O, on average": 0.18}, "the_ligands'_movable_protons_are_on": {"ring N": 1}, "most_positive_proton": {"on": "O", "ωB97M-V_charge_e": 0.457, "B3LYP-D4_bond_length_Å": 0.972}, "ωB97M-V_levels_eV": {"highest filled": -10.757, "lowest empty": -0.727}, "ωB97M-V_dipole_D": 14.11, "ωB97M-V_SMD_solvation_energy_kJ_per_mol": -834.4, "B3LYP-D4_zero_point_energy_kJ_per_mol": 547.9, "symmetry_number": 1, "searched": {"relaxations by the learned potential": 220, "constitutions ranked by DFT": 32, "forms that DFT began to relax": 9}, "other_forms": [{"form": "[Ti(C₆H₅NO₂)(OH)₂(H₂O)₃]²⁺", "spin": "singlet", "shape": "octahedral", "donors": {"carboxyl O of C₆H₅NO₂": 1, "OH": 2, "H₂O": 3}, "the_ligands'_movable_protons_are_on": {"ring N": 1}, "free_energy_above_it_with_no_outer_waters_kJ_per_mol": {"ωB97M-V": 2.6, "PBE0-D3(BJ)": -1.6, "r²SCAN-D4": -8.7, "LC-ωPBE-D3(BJ)": 8.2}}], "B3LYP-D4_harmonic_wavenumbers_cm⁻¹": "30 39 61 66 88 104 121 132 147 168 170 184 196 208 215 222 224 237 245 264 272 296 348 358 391 403 414 420 444 454 476 583 621 634 642 655 694 694 750 833 839 869 935 955 1009 1020 1030 1058 1059 1102 1159 1198 1240 1349 1372 1429 1479 1564 1571 1577 1579 1594 1651 1670 1683 3216 3221 3239 3246 3255 3484 3728 3732 3760 3771 3807 3813 3838", "B3LYP-D4_atoms_Å": "Ti 0.000 0.000 0.000; N 0.848 -0.613 4.405; C 0.715 -0.828 5.722; C 1.852 -0.893 6.521; C 3.105 -0.731 5.928; C 3.204 -0.508 4.549; C 2.043 -0.451 3.794; C 2.022 -0.216 2.308; O 0.843 -0.178 1.796; O 3.081 -0.077 1.690; H -0.302 -0.944 6.098; H 1.744 -1.068 7.591; H 4.010 -0.778 6.537; H 4.167 -0.378 4.057; O -0.456 1.556 -0.017; O 1.979 0.153 -0.718; O -0.496 -0.443 -1.973; O 0.479 -2.397 -0.136; O -1.797 -0.758 0.707; H -2.625 -0.251 0.664; H 0.878 -2.735 0.682; H -0.119 -1.210 -2.438; H -0.605 0.271 -2.625; H 0.010 -0.565 3.814; H 2.613 0.082 0.051; H -2.020 -1.704 0.676; H 2.248 -0.515 -1.371; H -0.257 -3.000 -0.328", "forms_compared_with_outer_waters": {"about": "Each is from its own search, and as DFT left it. Their free energies are by ωB97M-V and the learned potential's vibrations, and are unsure by about 10 kJ/mol. ", "forms": [{"form": "[TiO(C₆H₅NO₂)(H₂O)₄]²⁺", "spin": "singlet", "shape": "octahedral", "donors": {"carboxyl O of C₆H₅NO₂": 1, "O": 1, "H₂O": 4}, "the_ligands'_movable_protons_are_on": {"ring N": 1}, "free_energy_kJ_per_mol": 0}, {"form": "[Ti(C₆H₅NO₂)(OH)₂(H₂O)₃]²⁺", "spin": "singlet", "shape": "octahedral", "donors": {"carboxyl O of C₆H₅NO₂": 1, "OH": 2, "H₂O": 3}, "the_ligands'_movable_protons_are_on": {"ring N": 1}, "free_energy_kJ_per_mol": 19}]}, "its_clusters_with_outer_waters": [{"hydrogen_bonds_given_to_the_outer_waters": 8, "hydrogen_bonds_taken_from_them": 4, "ωB97M-V_charge_on_them_e": 0.52, "B3LYP-D4_bonds_to_the_centre_Å": {"carboxyl O of C₆H₅NO₂": [1.991], "O": [1.645], "H₂O": [1.999, 2.077, 2.091, 2.539]}, "ωB97M-V_chemical_potential_less_that_with_no_outer_waters_kJ_per_mol": -37.0}], "the_first_cluster's_B3LYP-D4_atoms_Å": "Ti 0.000 0.000 0.000; N 1.000 -0.325 4.421; C 0.901 -0.452 5.751; C 1.923 -1.066 6.469; C 3.048 -1.524 5.781; C 3.128 -1.361 4.393; C 2.072 -0.759 3.724; C 2.051 -0.569 2.231; O 0.876 -0.432 1.734; O 3.112 -0.540 1.600; H -0.004 -0.053 6.210; H 1.831 -1.174 7.550; H 3.864 -2.007 6.321; H 3.991 -1.706 3.825; O -0.708 1.427 0.407; O 1.920 0.563 -0.560; O -0.398 -0.065 -1.958; O 0.810 -2.347 -0.533; O -1.691 -1.160 0.410; H -2.562 -0.687 0.221; H 1.148 -2.814 0.277; H 0.130 -0.659 -2.567; H -0.976 0.585 -2.475; H 0.208 0.160 3.920; H 2.604 0.175 0.036; H -1.740 -2.006 -0.110; H 2.253 0.538 -1.509; H 0.028 -2.855 -0.822; O 2.813 0.451 -3.035; H 2.522 1.206 -3.570; H 2.294 -0.316 -3.363; O 0.010 -3.355 3.818; H -0.369 -4.214 4.056; H -0.765 -2.785 3.596; O -1.815 -3.234 -1.342; H -2.272 -4.024 -1.016; H -2.503 -2.697 -1.829; O -0.567 -3.752 -3.850; H -0.979 -3.708 -2.959; H -0.177 -4.638 -3.906; O -1.915 1.656 -3.173; H -2.385 2.050 -2.399; H -2.606 1.235 -3.708; O 1.712 -3.602 1.685; H 1.084 -3.527 2.449; H 1.826 -4.554 1.546; O -3.933 0.011 -0.287; H -4.708 -0.041 0.293; H -3.740 0.973 -0.420; O 1.198 -1.770 -3.210; H 0.637 -2.484 -3.600; H 1.389 -2.095 -2.303; O -2.922 2.467 -0.763; H -2.101 2.262 -0.253; H -3.227 3.339 -0.469; O -1.245 0.967 3.428; H -1.103 1.247 2.505; H -1.726 0.113 3.353; O -3.587 -1.601 -2.532; H -3.785 -0.979 -1.795; H -3.127 -1.063 -3.195; O -2.067 -1.668 3.117; H -2.963 -2.008 3.266; H -1.971 -1.595 2.141"}], "run_times": ["a search by a learned potential (OrbMol-v2, with a cheap continuum), with single points by B3LYP-D4 in C-PCM water in PySCF, 3 runs (3 to 20 atoms): 18 to 163 s each on 8 vCPUs (AMD EPYC, Intel Xeon).", "relaxation of the likeliest forms by B3LYP-D4 in C-PCM water, in PySCF, 4 runs (17 to 20 atoms): 230 to 724 s each on 8 vCPUs (AMD EPYC, Intel Xeon).", "a search by a learned potential (OrbMol-v2, with a cheap continuum), with single points and forces by B3LYP-D4 in C-PCM water in PySCF, 2 runs (14 to 20 atoms): 174 to 185 s each on 8 vCPUs (AMD EPYC, Intel Xeon).", "relaxation of the likeliest forms by B3LYP-D4 in C-PCM water, in PySCF, 5 runs (3 to 14 atoms): 17 to 161 s each on 4 vCPUs (AMD EPYC).", "vibrations by B3LYP-D4 in C-PCM water, in PySCF, 3 runs (3 to 14 atoms): 5 to 304 s each on 4 vCPUs (AMD EPYC, Intel Xeon).", "def2-TZVPD single points in PySCF, in four functionals in SMD water, and in ωB97M-V also in C-PCM and a vacuum, 14 runs (3 to 20 atoms): 11 to 858 s each on 4 vCPUs (AMD EPYC).", "vibrations by B3LYP-D4 in C-PCM water, in PySCF, 11 runs (17 to 28 atoms): 204 to 1,531 s each on 16 vCPUs (AMD EPYC, Intel Xeon).", "a search for forms with more bound waters by a learned potential (OrbMol-v2, with a cheap continuum), with single points by B3LYP-D4 in C-PCM water in PySCF, 4 runs (20 to 31 atoms): 45 to 267 s each on 8 vCPUs (AMD EPYC).", "a search of outer waters by a learned potential (OrbMol-v2, with a cheap continuum), 15 runs (50 to 64 atoms): 591 to 1,646 s each on 32 vCPUs (AMD EPYC, Intel Xeon).", "relaxation with outer waters by B3LYP-D4 in C-PCM water, in PySCF, 20 runs (50 to 56 atoms): 634 to 1,693 s each on 16 vCPUs (AMD EPYC, Intel Xeon).", "a search of outer waters by a learned potential (OrbMol-v2, with a cheap continuum), with a closed-shell stand-in for the centre, 11 runs (53 to 64 atoms): 1,088 to 2,199 s each on 32 vCPUs (AMD EPYC, Intel Xeon).", "def2-TZVPD single points in PySCF, in three functionals in SMD water, 12 runs (50 to 56 atoms): 861 to 1,744 s each on 16 vCPUs (AMD EPYC, Intel Xeon).", "vibrations with outer waters by B3LYP-D4 in C-PCM water, in PySCF, 22 runs (50 to 64 atoms): 1,155 to 7,957 s each on 32 vCPUs (AMD EPYC, Intel Xeon).", "a search by a learned potential (OrbMol-v2, with a cheap continuum), with single points and forces by B3LYP-D4 in C-PCM water in PySCF, 5 runs (14 to 31 atoms): 122 to 1,680 s each on 16 vCPUs (AMD EPYC, Intel Xeon).", "relaxation of the likeliest forms by B3LYP-D4 in C-PCM water, in PySCF, 3 runs (28 to 31 atoms): 391 to 1,684 s each on 16 vCPUs (AMD EPYC).", "def2-TZVPD single points in PySCF, in four functionals in SMD water, and in ωB97M-V also in C-PCM and a vacuum, 9 runs (28 to 31 atoms): 826 to 1,333 s each on 8 vCPUs (AMD EPYC, Intel Xeon).", "relaxation with outer waters by B3LYP-D4 in C-PCM water, in PySCF, 6 runs (64 atoms): 897 to 2,115 s each on 32 vCPUs (AMD EPYC, Intel Xeon).", "def2-TZVPD single points in PySCF, in three functionals in SMD water, 3 runs (64 atoms): 1,134 to 1,343 s each on 32 vCPUs (AMD EPYC).", "a search by a learned potential (OrbMol-v2, with a cheap continuum), with single points by B3LYP-D4 in C-PCM water in PySCF (20 atoms): 185 s on 16 vCPUs (AMD EPYC)."]}